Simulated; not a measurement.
{"formula": "La2Zr2O5S2", "space_group": "I4/mmm", "property": "lattice thermal conductivity", "of": {"temperature_K": 600}, "method": {"name": "the phonons' Boltzmann equation with three-phonon, four-phonon and isotope scattering, and wave-like tunnelling between branches, on forces from r²SCAN", "program": "The DFT code, phono3py 4.13 and FourPhonon 1.3, with our own scripts for the force constants", "known_error": "In our test of r²SCAN near 300 K on 7 crystals with such strongly damped phonons, it was typically a factor of 1.4 from the measured value, and mostly too low."}, "notes": ["The crystal is taken as perfectly ordered, and any mixing of its elements on one kind of site, as in a solid solution, would usually lower the conductivity, and greatly if their masses differ widely.", "The conductivity is a mean over directions, for the perfect lattice as it is at 0 K, whether or not that survives to this temperature.", "The force constants were fitted to the forces in 80 randomly displaced supercells, with Born charges found by perturbation theory with r²SCAN.", "The strongest bonds set the cubic forces' share, which says little of a loosely held atom.", "The carriers' medians are weighted by the heat that each mode carries, and that of the free path needn't be the product of the other two. These medians follow whichever modes still carry the heat, so more scattering can raise them.", "The carriers' speed along a direction is only its part that way, and the figures that name no direction are of the mean.", "Branches are counted from the lowest at each wavevector.", "The phonons' mesh has 726 wavevectors, and a listed mode's share of the heat is that of all its equivalent wavevectors together. The modes nearest Γ also stand for the longer waves that the mesh misses, so their shares, and those of the lowest frequencies, depend on the mesh.", "Tunnelling between branches is in the conductivity, and is left out of the shares of the heat and of the medians.", "An element's sites are numbered in the order in which the structure lists them.", "Wavevectors q are in the reciprocal axes of the conventional cell.", "The remaining notes are on the crystal's structure and ground state.", "The gap in r²SCAN is typically 20 to 30% too narrow, by our tests."], "caution": "Some of these results are doubtful; see the notes after them.", "values": {"conductivity_W_per_m_K": 3.8, "conductivity_by_axis_W_per_m_K": {"a": 4.6, "b": 4.6, "c": 2.2}, "isotopically_pure_conductivity_W_per_m_K": 3.8, "conductivity_in_100_nm_grains_W_per_m_K": 2.8, "conductivity_by_axis_within_one_100_nm_grain_W_per_m_K": {"a": 3.5, "b": 3.5, "c": 1.4}, "frequency_below_which_heat_is_carried_in_100_nm_grains_cm-1": {"50%": 75, "90%": 312}, "percent_of_heat_by_the_lowest_three_branches_in_100_nm_grains": 51, "lattice_thermal_diffusivity_mm2_per_s": 1.7, "isochoric_heat_capacity_MJ_per_m3_K": 2.19, "heat_carriers": {"median_free_path_nm": 24, "median_speed_km_per_s": 3.0, "median_lifetime_ps": 7.4, "percent_of_heat_capacity_that_carries_half_the_heat": 0.96}, "heat_carriers_along_the_best_direction": {"median_speed_km_per_s": 2.5, "median_lifetime_ps": 6.2, "percent_of_heat_capacity_that_carries_half_the_heat": 0.66}, "heat_carriers_along_the_worst_direction": {"median_speed_km_per_s": 2.3, "median_lifetime_ps": 21, "percent_of_heat_capacity_that_carries_half_the_heat": 0.09}, "frequency_below_which_heat_is_carried_cm-1": {"50%": 62, "90%": 262}, "percent_of_heat_by_frequency_cm-1": {"0 to 50": 39, "50 to 100": 35, "100 to 150": 8, "150 to 200": 3, "200 to 250": 3, "250 to 300": 3, "300 to 350": 3, "350 to 400": 2, "over 400": 4}, "percent_of_heat_by_branch": {"1": 23, "2": 24, "3": 15, "4": 10, "5": 7, "6": 2, "7 to 33": 19}, "modes_that_carry_the_most_heat": [{"branch": 1, "at": "q = (1/11, 0, 0)", "equivalent_wavevectors": 4, "frequency_cm-1": 21, "speed_km_per_s": 3.0, "lifetime_ps": 58, "percent_of_heat": 4.0}, {"branch": 3, "at": "q = (1/11, 0, 0)", "equivalent_wavevectors": 4, "frequency_cm-1": 49, "speed_km_per_s": 6.2, "lifetime_ps": 13, "percent_of_heat": 3.7}, {"branch": 2, "at": "q = (1/11, 0, 1/3)", "equivalent_wavevectors": 8, "frequency_cm-1": 32, "speed_km_per_s": 3.7, "lifetime_ps": 23, "percent_of_heat": 3.7}, {"branch": 3, "at": "q = (1/11, 0, 1/3)", "equivalent_wavevectors": 8, "frequency_cm-1": 53, "speed_km_per_s": 5.9, "lifetime_ps": 8.4, "percent_of_heat": 3.4}, {"branch": 2, "at": "q = (1/11, 0, 0)", "equivalent_wavevectors": 4, "frequency_cm-1": 30, "speed_km_per_s": 3.9, "lifetime_ps": 26, "percent_of_heat": 2.9}, {"branch": 1, "at": "q = (0, 0, 1/3)", "equivalent_wavevectors": 2, "frequency_cm-1": 12, "speed_km_per_s": 2.5, "lifetime_ps": 220, "percent_of_heat": 2.6}, {"branch": 2, "at": "q = (0, 0, 1/3)", "equivalent_wavevectors": 2, "frequency_cm-1": 12, "speed_km_per_s": 2.5, "lifetime_ps": 220, "percent_of_heat": 2.6}, {"branch": 1, "at": "q = (1/11, 0, 1/3)", "equivalent_wavevectors": 8, "frequency_cm-1": 27, "speed_km_per_s": 3.1, "lifetime_ps": 22, "percent_of_heat": 2.5}], "heat_capacity_weighted_anharmonic_linewidth_percent_of_frequency": 5.2, "cubic_forces_at_classical_thermal_displacements_percent_of_harmonic": 21, "four_phonon_percent_of_heat_carrying_phonons_scattering": 10, "tunnelling_percent_of_conductivity": 10}, "structure": {"cell": {"a": 4.043, "c": 24.228}, "sites": [["La", "4e", 0, 0, 0.3293], ["Zr", "4e", 0, 0, 0.0806], ["O", "2a", 0, 0, 0], ["O", "8g", 0, 0.5, 0.1031], ["S", "4e", 0, 0, 0.2044]], "relaxed_in": "r²SCAN", "starting_structure": "a calculated one from the Alexandria database"}, "ground_state": {"method": "r²SCAN", "program": "dft", "energy_above_hull_meV_per_atom": 0, "magnetic_order": "none"}, "notes_on_the_results": {"notes": ["The conductivity would be 10% higher without four-phonon scattering, and unchanged in the relaxation-time approximation.", "Our own correction for the longest sound waves, which phono3py's mesh samples poorly, gives 11% of the conductivity.", "The grains' walls are taken to scatter every phonon. The conductivity in grains includes 0.39 W/(m K) of tunnelling, which was calculated again with the walls' scattering added to the modes' widths. The values by axis within one grain include tunnelling.", "Tunnelling isn't calculated again for the mean values without four-phonon scattering and with one isotope of each element, but is held at 0.39 W/(m K).", "By the fitted force constants, the lowest optical mode at Γ is 53 cm⁻¹, moving the atoms mostly perpendicular to c, with 51% of its kinetic energy on La, 31% on Zr and 12% on O (12% on O2); and the lowest mode of the waves that double the cell, at the zone-boundary point q = (0, 0, 1), is 29 cm⁻¹, moving the atoms mostly perpendicular to c, with 51% of its kinetic energy on La, 26% on Zr, 12% on S and 11% on O (11% on O2). Under 40 cm⁻¹ the fit can be off by tens of cm⁻¹, and can hide a weak instability. A mode can be low because its atoms are heavy, so these shares needn't show which atom is held most loosely.", "At 600 K its phonons are strongly damped. Heat then also shifts their frequencies, which is left out, and can change the value by a third or more.", "A separate calculation of its harmonic spectrum, by frozen waves, found no imaginary mode at its own wavevectors."]}, "run_times": {"this_property": ["Drawing of randomly displaced supercells: 1 s on 4 vCPUs (Intel Xeon).", "r²SCAN single point, 82 runs: from 12 s (33 atoms, 3 k-points) to 32 s (55 atoms, 4 k-points) on 4 vCPUs (AMD EPYC), summing to 30 min.", "r²SCAN single point, 2 runs (55 atoms, 2×2×2 k-mesh): 11 to 12 s each on 16 vCPUs (AMD EPYC).", "r²SCAN DFPT permittivity and Born charges with their ground state (11 atoms, 100 k-points, further k-points of its own for the field's response): 11 s on 16 vCPUs (AMD EPYC).", "phono3py and FourPhonon, phonon Boltzmann transport with three-phonon scattering and randomly sampled four-phonon processes, after a fit of force constants to given forces (11 atoms, 726 three-phonon q-points): 3.3 min on 16 vCPUs (AMD EPYC).", "Together these used 3.0 vCPU-hours."]}}